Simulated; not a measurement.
{"material": "amorphous SiO₂/largely crystalline HfO₂ with an oxide layer of U", "family": "dipole layers between amorphous silica and largely crystalline hafnia", "design": {"dopant": "U", "codopant": null, "share": 50}, "added_cations_1e14_per_cm2": {"U": 7.26}, "method": "Learned potentials made this structure. NEP89 quenched the two films, and PET-MAD relaxed them, and then, with every mass set to 25 u, melted the middle of the stack at 5000 K, held it at 3200 K for 4.5 ps, cooled it to 1400 K in 9 ps and then to 100 K, and relaxed it. r²SCAN at 500 eV (PAW, Γ point, dipole correction) then relaxed it for up to 12 steps, towards 0.12 eV/Å. Atoms tagged 0 stayed where the potentials put them, and those tagged 2 moved as one body. The undoped stacks' and crystalline oxides' values were calculated beforehand in the DFT code, with the same PAW files. A threshold shift is the vacuum step of a blank, which is the same stack with a layer of HfO₂, less this stack's.", "check_against_measurements": "This method missed its check: for six elements, differences between mean shifts were 0.32 V off, where 0.25 was allowed and predicting no change gives 0.44. That supports a large change's direction, and not its size. The other quantities are unchecked. No measured shift was compared for U.", "limits": "There is no silicon channel, gate metal or fixed charge, and the layer was put at the interface by hand. The potentials have no explicit long-range electrostatics. PET-MAD's energies favour large dipoles more than r²SCAN's do, so it probably exaggerates differences between layers. The slab's free faces can set its gap. The melt's height is fixed by an assumed volume for each oxide, which the added thickness mostly repeats.", "note": "This is one small glass. Its step scatters from glass to glass by 0.6 to 1.2 V, depending on the layer, so only the mean of many is a prediction. A state's shares are as the DFT code divides it among the atoms, and another division would give other shares.", "zero_of_the_shifts": "The blank only adds HfO₂ to HfO₂, which should shift nothing, yet its vacuum step lies 0.26 ± 0.05 V from that of the stack with no layer, for an unknown cause. So the zero of these shifts is unsure by about that much, and those from the blank were mostly more negative than the measured ones.", "threshold_shift_of_all_cells_V": {"mean": -0.264, "standard_error": 0.067, "cells": 119, "mean_from_the_stack_with_no_layer": -0.005}, "r2SCAN": {"vacuum_step_hafnia_less_silica_eV": -1.827, "slab_gap_eV": 1.673, "highest_filled_state_shares": {"O": 0.78, "Si": 0.01, "Hf": 0.01, "U": 0.2}, "lowest_empty_state_shares": {"O": 0.12, "Si": 0.0, "Hf": 0.01, "U": 0.87}, "threshold_shift_V": 0.8, "largest_force_left_eV_per_angstrom": 0.117, "dopants": {"U": {"effective_coordination_number": 4.54, "oxygen_bond_angstrom": 2.016, "share_of_its_oxygens_on_Si": 0.19, "share_of_its_oxygens_on_Hf": 0.57}}, "Si_O_Si_bridges": 44, "oxygens_on_one_Si": 8, "O_O_bonds": 0}, "structure_from_the_learned_potentials": {"cell_angstrom": [10.5, 10.5, 30.0], "elements": "O Si O Si O O O O O O Si O Si O O O O Si O Si O O O Si O O Si O O O O Si Si Si O O Si O Si O O O O O O O Si Si Si O Si O Si Si O Si O O O O Si O Si Si O O O O O O Si O O Hf O O O O O O O Hf O O Hf O O Hf Hf Hf Hf O O O O O Hf O O O O O Hf O Hf Hf Hf O Hf O Hf Hf O O O Hf O Hf Hf O O O O Hf O O O O O O Hf O O Hf O O Hf O O Hf Hf O O O O O U O O U O O O O O O U O U O O O O O O U U U O O O O O O O U", "tags": "10001100010110110101101110011001111100011100111000100111100001000000010011211212221112221112221121211221212112211211211221221222211222112112221111111111111111111111111111111111", "positions_angstrom": [[1.507, 3.566, 9.671], [8.499, 0.38, 6.25], [6.005, 5.307, 7.842], [9.253, 5.872, 6.785], [6.788, 2.434, 11.896], [6.989, 3.905, 9.74], [2.183, 1.842, 8.031], [8.112, 10.235, 7.693], [0.698, 2.908, 6.11], [6.804, 8.718, 8.884], [9.8, 2.844, 6.958], [7.34, 6.46, 10.061], [1.022, 2.093, 9.117], [5.594, 0.103, 7.224], [1.809, 3.288, 14.356], [8.862, 1.003, 11.216], [1.512, 9.627, 7.699], [5.504, 0.412, 13.401], [10.091, 1.973, 8.294], [8.041, 7.659, 9.222], [4.315, 3.874, 9.6], [7.318, 10.379, 5.238], [6.631, 0.824, 9.709], [2.872, 4.2, 10.352], [6.526, 10.42, 12.21], [7.854, 5.862, 5.953], [1.434, 7.113, 5.936], [0.036, 9.683, 12.003], [2.974, 8.294, 9.624], [1.994, 0.681, 5.67], [9.397, 4.352, 7.324], [10.137, 8.185, 11.454], [10.442, 0.751, 11.556], [1.404, 3.314, 12.807], [9.299, 5.138, 14.401], [6.45, 3.889, 15.091], [5.011, 2.874, 6.035], [5.503, 6.865, 5.735], [4.252, 7.87, 5.743], [1.063, 9.333, 17.511], [9.699, 7.101, 12.609], [0.876, 0.949, 10.23], [9.069, 6.907, 8.049], [4.816, 9.271, 5.027], [9.028, 8.405, 10.282], [2.834, 5.795, 10.467], [7.289, 5.074, 10.876], [2.5, 8.381, 8.091], [2.096, 2.129, 6.426], [8.59, 2.023, 6.228], [2.496, 7.339, 10.884], [5.71, 4.23, 5.454], [5.738, 3.947, 8.718], [9.67, 5.468, 12.856], [8.625, 4.845, 11.748], [7.254, 1.003, 11.228], [0.548, 4.666, 12.495], [1.685, 7.072, 7.555], [0.053, 6.23, 5.817], [9.991, 10.393, 5.944], [1.025, 9.971, 6.169], [2.785, 3.495, 11.849], [6.66, 10.376, 8.406], [6.28, 5.552, 6.241], [3.852, 8.416, 7.21], [5.303, 1.534, 5.153], [3.381, 3.003, 6.001], [5.571, 2.79, 7.58], [1.128, 8.597, 5.341], [0.54, 1.935, 12.513], [5.718, 0.02, 5.6], [2.946, 6.941, 5.25], [1.031, 5.335, 21.211], [1.1, 9.275, 19.667], [6.375, 9.236, 23.153], [8.243, 4.066, 17.322], [9.704, 10.376, 14.591], [6.373, 3.99, 23.155], [1.086, 1.34, 16.421], [8.126, 3.664, 24.966], [8.125, 8.915, 24.966], [4.623, 5.104, 23.448], [4.528, 5.435, 21.362], [1.152, 0.109, 21.313], [9.921, 1.479, 20.84], [9.874, 9.238, 23.15], [1.132, 1.221, 24.913], [8.124, 10.353, 23.44], [0.972, 4.097, 19.431], [2.935, 1.392, 20.816], [8.16, 3.89, 19.63], [9.877, 1.263, 22.959], [4.626, 1.221, 24.912], [2.871, 3.991, 23.155], [7.054, 2.264, 18.96], [8.626, 1.548, 16.283], [4.625, 10.352, 23.441], [2.526, 2.942, 18.5], [1.122, 3.662, 24.973], [8.172, 5.316, 21.33], [3.068, 7.756, 12.318], [6.374, 6.514, 22.963], [2.874, 7.768, 24.545], [9.93, 0.086, 19.39], [2.874, 2.515, 24.54], [5.216, 5.315, 15.739], [9.874, 2.517, 24.541], [6.327, 10.246, 19.428], [1.874, 3.134, 16.316], [1.12, 8.915, 24.967], [1.124, 5.102, 23.448], [9.827, 6.712, 20.812], [5.094, 7.202, 15.107], [2.877, 1.268, 22.953], [8.143, 0.065, 21.221], [2.844, 6.669, 20.835], [4.62, 3.662, 24.969], [6.336, 6.414, 20.874], [8.274, 9.309, 19.344], [9.877, 3.987, 23.154], [8.117, 1.225, 24.91], [1.131, 7.85, 21.166], [1.13, 6.474, 24.917], [1.123, 10.354, 23.44], [2.742, 5.291, 19.351], [2.879, 6.518, 22.961], [2.873, 9.242, 23.158], [9.874, 6.513, 22.963], [8.126, 6.473, 24.918], [3.643, 4.136, 16.484], [6.465, 1.31, 20.742], [6.372, 1.264, 22.954], [4.625, 8.911, 24.966], [6.375, 7.765, 24.545], [9.726, 5.385, 19.236], [4.932, 5.674, 17.77], [9.874, 7.77, 24.542], [2.851, 0.053, 19.335], [6.45, 8.062, 18.208], [6.372, 2.516, 24.538], [8.126, 5.103, 23.446], [4.624, 6.471, 24.922], [1.832, 9.511, 14.72], [1.292, 2.63, 20.884], [2.734, 7.984, 19.233], [8.128, 2.599, 21.199], [4.522, 9.126, 18.922], [0.892, 7.475, 10.761], [5.207, 2.435, 17.206], [9.247, 5.516, 16.545], [4.121, 8.973, 17.099], [7.446, 8.798, 14.61], [6.055, 5.026, 11.938], [7.258, 6.324, 16.27], [4.558, 2.616, 20.248], [9.987, 7.14, 16.215], [5.437, 3.377, 13.086], [2.374, 6.774, 15.128], [3.292, 8.225, 14.508], [4.678, 9.681, 14.043], [9.886, 2.818, 19.308], [9.956, 8.07, 19.327], [4.46, 1.532, 12.798], [4.64, 0.264, 21.348], [0.61, 4.381, 17.194], [0.092, 10.015, 16.079], [6.847, 8.478, 16.269], [4.359, 4.058, 18.692], [8.598, 9.329, 17.314], [6.243, 1.401, 14.456], [7.882, 7.754, 20.651], [4.832, 7.856, 20.58], [4.312, 4.646, 13.962], [6.36, 4.88, 19.562], [6.268, 10.432, 16.696], [6.906, 1.962, 16.577]]}, "structure_after_r2SCAN": {"cell_angstrom": [10.5, 10.5, 30.0], "elements": "O Si O Si O O O O O O Si O Si O O O O Si O Si O O O Si O O Si O O O O Si Si Si O O Si O Si O O O O O O O Si Si Si O Si O Si Si O Si O O O O Si O Si Si O O O O O O Si O O Hf O O O O O O O Hf O O Hf O O Hf Hf Hf Hf O O O O O Hf O O O O O Hf O Hf Hf Hf O Hf O Hf Hf O O O Hf O Hf Hf O O O O Hf O O O O O O Hf O O Hf O O Hf O O Hf Hf O O O O O U O O U O O O O O O U O U O O O O O O U U U O O O O O O O U", "tags": "10001100010110110101101110011001111100011100111000100111100001000000010011211212221112221112221121211221212112211211211221221222211222112112221111111111111111111111111111111111", "positions_angstrom": [[1.477, 3.566, 9.632], [8.499, 0.38, 6.25], [6.005, 5.307, 7.842], [9.253, 5.872, 6.785], [6.821, 2.402, 11.855], [7.008, 3.886, 9.705], [2.183, 1.842, 8.031], [8.112, 10.235, 7.693], [0.698, 2.908, 6.11], [6.792, 8.727, 8.883], [9.8, 2.844, 6.958], [7.311, 6.465, 10.022], [1.015, 2.079, 9.097], [5.594, 0.103, 7.224], [1.798, 3.198, 14.227], [8.856, 0.91, 11.177], [1.512, 9.627, 7.699], [5.424, 0.344, 13.273], [10.091, 1.973, 8.294], [8.027, 7.661, 9.192], [4.329, 3.855, 9.604], [7.318, 10.379, 5.238], [6.616, 0.844, 9.687], [2.859, 4.172, 10.287], [6.491, 10.363, 12.13], [7.854, 5.862, 5.953], [1.434, 7.113, 5.936], [0.093, 9.63, 11.919], [2.966, 8.291, 9.626], [1.994, 0.681, 5.67], [9.397, 4.352, 7.324], [10.136, 8.147, 11.397], [10.442, 0.696, 11.491], [1.384, 3.28, 12.69], [9.225, 5.022, 14.249], [6.304, 3.855, 14.831], [5.011, 2.874, 6.035], [5.503, 6.865, 5.735], [4.252, 7.87, 5.743], [0.816, 9.194, 17.166], [9.709, 7.073, 12.573], [0.89, 0.911, 10.185], [9.069, 6.907, 8.049], [4.816, 9.271, 5.027], [9.006, 8.394, 10.267], [2.836, 5.763, 10.402], [7.307, 5.073, 10.803], [2.5, 8.381, 8.091], [2.096, 2.129, 6.426], [8.59, 2.023, 6.228], [2.461, 7.285, 10.813], [5.71, 4.23, 5.454], [5.738, 3.947, 8.718], [9.676, 5.436, 12.741], [8.669, 4.831, 11.613], [7.255, 0.952, 11.19], [0.576, 4.667, 12.422], [1.685, 7.072, 7.555], [0.053, 6.23, 5.817], [9.991, 10.393, 5.944], [1.025, 9.971, 6.169], [2.777, 3.441, 11.768], [6.66, 10.376, 8.406], [6.28, 5.552, 6.241], [3.852, 8.416, 7.21], [5.303, 1.534, 5.153], [3.381, 3.003, 6.001], [5.571, 2.79, 7.58], [1.128, 8.597, 5.341], [0.491, 1.931, 12.416], [5.718, 0.02, 5.6], [2.946, 6.941, 5.25], [0.804, 5.195, 20.864], [0.895, 9.169, 19.267], [6.177, 9.072, 22.761], [8.085, 3.891, 17.037], [9.641, 10.526, 14.248], [6.175, 3.825, 22.762], [1.036, 1.174, 16.186], [7.928, 3.499, 24.573], [7.927, 8.75, 24.574], [4.425, 4.939, 23.056], [4.348, 5.24, 20.903], [0.971, -0.031, 20.903], [9.726, 1.321, 20.477], [9.676, 9.073, 22.758], [0.934, 1.057, 24.521], [7.926, 10.188, 23.048], [0.802, 3.972, 19.154], [2.752, 1.313, 20.408], [8.018, 3.746, 19.327], [9.679, 1.098, 22.567], [4.428, 1.057, 24.52], [2.674, 3.826, 22.763], [7.013, 2.042, 18.668], [8.559, 1.269, 16.226], [4.428, 10.187, 23.049], [2.422, 2.795, 18.349], [0.924, 3.497, 24.581], [7.981, 5.181, 20.946], [3.014, 7.681, 12.268], [6.176, 6.349, 22.571], [2.676, 7.603, 24.153], [9.718, -0.03, 18.991], [2.676, 2.35, 24.148], [5.06, 5.269, 15.524], [9.677, 2.352, 24.149], [6.122, 10.158, 19.139], [1.791, 2.977, 16.145], [0.922, 8.75, 24.575], [0.926, 4.937, 23.056], [9.647, 6.59, 20.459], [5.079, 7.112, 14.761], [2.679, 1.103, 22.561], [7.967, -0.08, 20.855], [2.693, 6.603, 20.465], [4.422, 3.497, 24.577], [6.158, 6.302, 20.485], [8.055, 9.168, 19.035], [9.68, 3.822, 22.762], [7.919, 1.06, 24.518], [0.967, 7.713, 20.755], [0.932, 6.309, 24.525], [0.925, 10.189, 23.048], [2.505, 5.245, 18.996], [2.681, 6.353, 22.568], [2.675, 9.077, 22.766], [9.676, 6.349, 22.571], [7.928, 6.309, 24.526], [3.526, 4.034, 16.33], [6.258, 1.214, 20.428], [6.175, 1.099, 22.562], [4.428, 8.746, 24.574], [6.177, 7.601, 24.153], [9.531, 5.278, 18.861], [4.693, 5.701, 17.555], [9.677, 7.605, 24.15], [2.687, -0.013, 18.899], [6.25, 7.984, 18.05], [6.174, 2.352, 24.146], [7.928, 4.939, 23.053], [4.427, 6.306, 24.53], [1.575, 9.192, 14.521], [1.09, 2.497, 20.591], [2.605, 7.958, 18.864], [7.939, 2.476, 20.904], [4.363, 9.085, 18.637], [0.859, 7.392, 10.691], [5.17, 2.503, 17.05], [9.116, 5.386, 16.356], [4.087, 8.72, 16.751], [7.43, 8.717, 14.422], [6.074, 4.998, 11.879], [7.101, 6.221, 16.099], [4.468, 2.474, 19.99], [9.961, 6.936, 16.025], [5.377, 3.337, 12.927], [2.522, 6.557, 15.081], [3.216, 8.113, 14.388], [4.61, 9.643, 13.968], [9.723, 2.703, 19.0], [9.743, 7.968, 19.008], [4.412, 1.469, 12.635], [4.396, 0.052, 20.931], [0.485, 4.2, 16.951], [-0.12, 9.982, 15.76], [6.642, 8.387, 16.005], [4.205, 4.037, 18.461], [8.392, 9.09, 16.982], [6.168, 1.342, 14.323], [7.705, 7.629, 20.359], [4.608, 7.686, 20.28], [4.184, 4.576, 13.768], [6.225, 4.741, 19.159], [6.086, 10.394, 16.545], [6.837, 1.849, 16.413]]}, "run_times": ["melt and quench of 2 cells with the learned potential PET-MAD, 64 runs (176 atoms): 2,322 to 5,152 s each on 4 vCPUs (AMD EPYC, Intel Xeon).", "r²SCAN relaxation, 127 runs (176 atoms): 468 to 9,899 s each on 16 vCPUs (AMD EPYC, Intel Xeon).", "HSE06 single point, 4 runs (176 atoms): 691 to 1,403 s each on 16 vCPUs (AMD EPYC, Intel Xeon)."]}